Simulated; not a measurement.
{"formula": "HoAl3", "space_group": "Pm-3m", "property": "surface energy and work function", "of": {"face": "(1 0 0)", "terminations": ["2 Al, with HoAl at 2.11 Å beneath it as cut", "HoAl, with 2 Al at 2.11 Å beneath it as cut"]}, "method": {"name": "r²SCAN on a slab", "program": "our DFT code", "known_error": "In our r²SCAN tests, work functions were 0.2 eV too low on average and up to 0.7 (37 faces of 16 crystals), and five elements' mean surface energies within 21% of measurement; compounds' are untested."}, "notes": ["The surface stress is rough: in our test on one face of a metal, it went from 0.8 to 1.9 N/m with the mesh and the thickness.", "The cut breaks 22.5 Al–Al (2.98 Å) and 22.5 Ho–Al (2.98 Å) bonds per nm², for the two new faces together.", "The slab's two sides differ, so its energy and stress are their means, and any pair of numbers is in the order of the terminations.", "The slab is bare and stoichiometric. A learned potential (PET-OMat) chose its cut and starting positions, from which r²SCAN relaxed it, with its middle held. A reconstruction may have been missed, and no other thickness was tried.", "The remaining notes are on the crystal's structure and ground state.", "A real form can lie above another if it is made at high pressure or temperature. DFT can also misrank two forms, as r²SCAN puts rutile above anatase, and hcp Co above bcc.", "Ho is calculated as trivalent, with its 4f electrons held in the core, so their moment and levels are left out. Its PAW file is pslibrary's, regenerated with an added f projector that was set by agreement with VASP."], "structure": {"cell": {"a": 4.219}, "sites": [["Ho", "1a", 0, 0, 0], ["Al", "3c", 0, 0.5, 0.5]], "relaxed_in": "r²SCAN", "starting_structure": "a calculated one from the Materials Project", "slab": {"atoms": 16, "thickness_A": 16.9, "surface_cell": {"a": 4.22, "b": 4.22, "gamma": 90.0}}}, "values": {"mean_surface_energy_J_per_m2": 1.33, "work_function_eV": [4.4, 3.3], "mean_tensile_surface_stress_averaged_over_directions_N_per_m": 1.9, "outer_atoms_move_out_from_slab_middle_A": [{"Al": 0.04}, {"Ho": 0.1, "Al": -0.2}]}, "ground_state": {"method": "r²SCAN", "program": "our DFT code", "energy_above_hull_meV_per_atom": 7, "magnetic_order_without_4f_moments": "none"}, "notes_on_the_results": {"notes": ["The remaining notes are on the crystal's structure and ground state.", "The crystal lies 7 meV per atom above another structure of this formula, one from the Materials Project in space group R-3m."]}, "run_times": {"this_property": ["The learned potential PET-OMat, first guess at the structure, which DFT may not use (4 atoms): 8 s on 4 vCPUs (AMD EPYC).", "The learned potential PET-OMat, screening and relaxations of candidate slabs, 3 runs (at most 112 atoms): from 41 s (1 face) to 2.2 min (8 faces) on 16 vCPUs (AMD EPYC), summing to 3.6 min.", "Our DFT code, r²SCAN relaxation in a fixed cell (24 atoms, 49 k-points, cell with vacuum, 5 steps): 9 s on 16 vCPUs (AMD EPYC).", "Our DFT code, r²SCAN single point, 2 runs: 12 s (4 atoms, 2,700 k-points) and 53 s (24 atoms, 100 k-points, cell with vacuum) on 4 vCPUs.", "Our DFT code, r²SCAN relaxation in a fixed cell, 3 runs (cell with vacuum): from 12 s (16 atoms, 81 k-points, 4 steps) to 33 s (40 atoms, 35 k-points, 5 steps) on 16 vCPUs (AMD EPYC), summing to 66 s.", "Our DFT code, r²SCAN single point, 4 runs: from 12 s (4 atoms, 2,704 k-points) to 37 s (8 atoms, 1,540 k-points) on 4 vCPUs (AMD EPYC), summing to 1.9 min.", "Our DFT code, r²SCAN single point, 2 runs (cell with vacuum): 23 s (20 atoms, 130 k-points) and 29 s (40 atoms, 70 k-points) on 16 vCPUs (AMD EPYC).", "Together these used 1.7 vCPU-hours.", "These runs were for 4 cuts of its faces together."]}}